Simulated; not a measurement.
{"formula": "MgZn7O8", "space_group": "Cm", "property": "point defect", "of": {"defect": "Mg on Zn's site", "site": ["Zn", "2a", 0.5832, 0, 0.6656]}, "method": {"name": "DD-RSH-CAM supercell at one k-point, with the atoms held where r²SCAN left them after a search in PBEsol, and corrected for its size", "program": "VASP 6.6.1, with our DFT code for the band gap and the permittivities, and pydefect 0.10.1 for the correction", "known_error": "This sort of defect wasn't checked systematically, but donors' levels deeper than 0.1 eV were 0.4 eV from measured ones on average, and anion vacancies' 0.2 eV."}, "notes": ["An electron that might trap itself beside it wasn't sought. This Mg has no valence electron left to give once the defect's charge is 0, so at +2 the further holes are on the host's atoms, some of which may have formed a new bond. Only the nearest neighbours are listed, so longer bonds may be left out.", "In our tests on nine oxides of Zn, Cd or main-group metals, DD-RSH-CAM's gap was always wider than the measured one, by 0.7 eV on average. So this gap may be too wide, and levels may lie nearer one edge or both than is given.", "The remaining notes are on the crystal's structure and ground state.", "The gap of an oxide of Zn, Cd, In or tetravalent Sn in r²SCAN is often half the real one."], "caution": "Some of these results are doubtful; see the notes after them.", "structure": {"cell": {"a": 10.398, "b": 6.478, "c": 7.649, "beta": 132.82}, "sites": [["Mg", "2a", 0, 0, 0], ["Zn", "2a", 0.0854, 0, 0.6678], ["Zn", "2a", 0.5023, 0, 0.0019], ["Zn", "2a", 0.5832, 0, 0.6656], ["Zn", "4b", 0.2499, 0.2514, 0.4994], ["Zn", "4b", 0.3349, 0.2482, 0.167], ["O", "2a", 0.1894, 0, 0.9999], ["O", "2a", 0.2754, 0, 0.6672], ["O", "2a", 0.6926, 0, 0.0006], ["O", "2a", 0.775, 0, 0.6682], ["O", "4b", 0.0245, 0.2493, 0.166], ["O", "4b", 0.441, 0.2505, 0.5001]], "relaxed_in": "r²SCAN", "starting_structure": "an ordered model of a disordered alloy, made by putting other elements into a structure from the Materials Project or the Crystallography Open Database and relaxing it with the learned potential PET-OMat"}, "values": {"host_band_gap_eV": 4.37, "stable_charges": [2, 0], "transition_levels": [{"charges": "+2/0", "above_valence_band_eV": 0.23, "below_conduction_band_eV": 4.14}]}, "ground_state": {"method": "r²SCAN", "program": "our DFT code", "energy_above_hull_meV_per_atom": 12, "magnetic_order": "none"}, "notes_on_the_results": {"notes": ["Charges from +2 to −2 were calculated, in a supercell of 64 atoms whose images lie 10.0 Å apart. There, at one mean-value k-point, away from Γ, VASP relaxed 17 defect structures with PBEsol, and then, with r²SCAN, the best at each charge that the defect held. A relaxation stops, often at its first step in the second functional, once it is predicted to gain under 4 meV more in the first or 8 meV in the second, and that gain is counted. One that runs out of steps may have up to 50 meV left. The size correction (after Kumagai and Oba) uses a static permittivity of 8.2 to 9.1 by axis. Of three sites it is on the one that is lowest at a charge of 0, by 0.00 and 0.01 eV in PBEsol. Its other charges were started only there, and on another site its levels may differ. Of the five sites that Zn has, only three were calculated.", "VASP then ran DD-RSH-CAM on two of the defect's structures and on the perfect cell, with the atoms held. Those are the states that were stable in r²SCAN or might become so, and the hybrid hasn't tested any other charge. The valence-band top is the perfect cell's highest level, moved by r²SCAN's step from its k-point to the true top, and the gap of 4.4 eV is DD-RSH-CAM's by our DFT code. DD-RSH-CAM's share of exact exchange falls from 100% at short range to 25% at long range, which is the inverse of the crystal's electronic permittivity, and is half way between at 0.3 Å.", "As the Fermi level rises through the gap, the defect's charge goes from +2 to 0. (+2/0) lies 0.23 eV above the valence-band top and 4.14 eV below the conduction-band bottom. It takes more than one electron at once (negative U), and there the charge +1 lies at most 0.23 eV higher (as 0 with a free hole). No negative state was found to be stable in the gap.", "Counting from the valence-band top, the study from r²SCAN's energies, in HSE06's gap of 2.8 eV, has no level in the gap.", "At a charge of 0, it has 4 O at 1.97 Å, where Zn had 4 O at 1.97 Å. At a charge of +2, it has 4 O at 1.88 to 1.96 Å, where Zn had 4 O at 1.97 Å, and lies 0.3 Å off the site, and 2 O atoms have moved 0.9 Å off their sites.", "At a charge of +2, DD-RSH-CAM leaves a force of 1.5 eV/Å, net of any in the perfect cell, on an atom, so that state might gain up to some tenths of an eV by relaxing.", "That near the valence-band top, and at so high a charge, (+2/0) may not lie in the gap at all, given the error of the correction for the cell's size."]}, "run_times": {"this_property": ["Our DFT code, r²SCAN DFPT permittivity and Born charges with their ground state (16 atoms, 96 k-points, 336-point k-mesh for the density and further k-points of its own for the field's response): 5.1 min on 4 vCPUs (AMD EPYC).", "Our DFT code, RPA@r²SCAN dielectric matrix at one q-point with its ground state (16 atoms, 3 k-points, 788 empty bands, 150 eV screening cutoff): 14 s on 16 vCPUs (AMD EPYC).", "Our DFT code, DD-RSH-CAM single point (16 atoms, 45 k-points): 69 s on 16 vCPUs (AMD EPYC).", "Our DFT code, r²SCAN single point (16 atoms, 45 k-points): 9 s on 4 vCPUs (AMD EPYC 9R45).", "Our DFT code, HSE06 single point (16 atoms, 45 k-points): 49 s on 16 vCPUs (Intel Xeon 6975P-C).", "Our DFT code, r²SCAN single point with band energies (16 atoms, 100 k-points, bands at 4 k-points): 26 s on 4 vCPUs (Intel Xeon 6975P-C).", "Our DFT code, r²SCAN DFPT Γ-point phonons, permittivity and Born charges with their ground state (16 atoms, 96 k-points, 336-point k-mesh for the density and further k-points of its own for the field's response): 19 min on 4 vCPUs (Intel Xeon Platinum 8488C).", "pydefect, finite-size charge corrections, 15 runs: 2 to 3 s each on 4 vCPUs, summing to 36 s.", "Its runs, timed or not, include those on the perfect crystal, and the semilocal search for the defect's structures."]}}